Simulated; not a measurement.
{"formula": "Sc4NiAg3", "space_group": "P4/mmm", "property": "Bader charges", "method": {"name": "r²SCAN, with Bader's analysis of the density", "program": "our DFT code", "known_error": "In our tests on over 100 crystals, our DFT code's and VASP's mean charges of an element differed by 0.01 e in the median, and by about 0.3 e at most, in perchlorates, where our DFT code's match a calculation with all the electrons."}, "notes": ["Sites are numbered by element in the order of the structure's list, and are given only where an element's atoms differ by 0.05 e or more.", "A Bader charge is not an oxidation state: in a salt it's usually smaller, and in an alloy it also counts how the atoms share the space.", "Our own script averages the atoms' charges, and gives any maximum of the density on a bond between two like atoms of a non-metal or metalloid to those atoms.", "Electrons between the atoms, as in an electride, count as an atom's unless the density has a maximum there."], "values": {"mean_charges_e": {"Sc": 1.52, "Ni": -1.67, "Ag": -1.47}, "charges_of_unlike_sites_e": {"Ag1": -1.53, "Ag2": -1.44}, "mean_basin_volumes_Å3": {"Sc": 11.8, "Ni": 22.7, "Ag": 26.8}}, "structure": {"cell": {"a": 3.294, "c": 13.851}, "sites": [["Sc", "2g", 0, 0, 0.1085], ["Sc", "2g", 0, 0, 0.3699], ["Ni", "1c", 0.5, 0.5, 0], ["Ag", "1d", 0.5, 0.5, 0.5], ["Ag", "2h", 0.5, 0.5, 0.2404]], "relaxed_in": "r²SCAN", "starting_structure": "a calculated one from the Alexandria database"}, "ground_state": {"method": "r²SCAN", "program": "our DFT code", "energy_above_hull_meV_per_atom": 11, "magnetic_order": "none"}, "run_times": {"this_property": ["Our DFT code, r²SCAN single point with Bader charges (8 atoms, 576 k-points): 23 s on 4 vCPUs (AMD EPYC)."]}}